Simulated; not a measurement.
{"formula": "Si2CN4", "space_group": "Aea2", "property": "a dopant's or impurity's charge states, levels and formation energy", "of": {"defect": "Ba on C's site"}, "series": ["Guests on C's site in Si2CN4 (Aea2)", "Ba on C's site in different crystals"], "results": {"r²SCAN": {"method": {"name": "r²SCAN supercell at one k-point, searched from several starting structures in PBEsol, corrected for its size, and set against HSE06's band edges", "program": "VASP 6.6.1 for the supercells and the alignment of the band edges, and our DFT code for the host's permittivities, gap in HSE06 and competing phases, with our own scripts for the search, the relaxations and the size correction", "known_error": "As it's run here, against 16 measured levels of s and p elements on a site (12 in Si or Ge), this method was 0.09 eV off on average, or 7% of the gap (34% at worst), where guessing mid-gap is 31% off. That passed our mark. It gave no value for 2 more. The tests of the method as it's run here weren't blind: the calculation, and our rules for which values count, were refined after results on those cases had been seen, though nothing was fitted to them. Formation energies were checked only for 8 interstitial 3d metals in Si, and were 0.43 eV (16%) from measured ones on average, and mostly too low.", "formation_energies": "They are VASP's, and aren't shifted to our DFT code's, since no repeat in that code gave one. Only one of the host's elements is set by our DFT code's formation energy of the host. VASP's PAW files here are lighter, and on 247 binary compounds such files' formation energies differed from our DFT code's by 2% on average, but by up to 0.6 eV an ion in oxides."}, "values": {"stable_charges": null, "transition_levels": null, "formation_energy_with_fermi_level_at_valence_band_top_eV": null, "formation_energy_with_fermi_level_in_mid_gap_eV": null}}, "HSE06": {"method": {"name": "HSE06 supercell at one k-point, with the atoms relaxed from where r²SCAN left them after a search in PBEsol, and also from where the other hybrid did, and corrected for its size", "program": "Our DFT code, after the semilocal runs in VASP 6.6.1, with our own scripts for the search, the relaxations and the size correction", "known_error": "As it's run here, against 18 measured levels of s and p elements on a site (13 in Si or Ge), this method was 0.08 eV off on average, or 9% of the gap (36% at worst), and mostly too high, where guessing mid-gap is 32% off. That passed our mark. The tests of the method as it's run here weren't blind: the calculation, and our rules for which values count, were refined after results on those cases had been seen, though nothing was fitted to them."}, "values": {"stable_charges": null, "transition_levels": null}}, "DD-RSH-CAM": {"method": {"name": "DD-RSH-CAM supercell at one k-point, with the atoms relaxed from where r²SCAN left them after a search in PBEsol, and also from where the other hybrid did, and corrected for its size", "program": "Our DFT code, after the semilocal runs in VASP 6.6.1, with our own scripts for the search, the relaxations and the size correction", "known_error": "As it's run here, against 16 measured levels of s and p elements on a site (13 in Si or Ge), this method was 0.10 eV off on average, or 10% of the gap (42% at worst), and mostly too high, where guessing mid-gap is 31% off. That passed our mark. It gave no value for 2 more. The tests of the method as it's run here weren't blind: the calculation, and our rules for which values count, were refined after results on those cases had been seen, though nothing was fitted to them."}, "values": {"stable_charges": null, "transition_levels": null}}}, "explaining_quantities": {"about": "These are for the first supercell, and the charges that came out stable, except those whose energy is only an estimate. Each functional relaxes from the last one's structure, and stops once it's predicted to gain under 8 meV more (16 in r²SCAN, after its first step), so distances may be a few hundredths of an Å off its own minimum, or still the last one's. One k-point can split bonds that should be equal, by as much as 6% for a soft centre in a narrow gap, and so a splitting of that size doesn't show a real distortion. A guest's move off its site may be false too. Orbitals are Kohn–Sham ones at the supercell's one k-point, which misses the band edges, and count from that functional's own valence-band top with no correction for the cell's charge, so they aren't transition levels. The nearest atoms needn't all be bonded.", "host_band_edges_on_r²SCAN's_structure_with_the_mean_potentials_aligned": {"r²SCAN": {"valence_band_top_eV": 0.0, "conduction_band_bottom_eV": 4.94}, "HSE06": {"valence_band_top_eV": -0.61, "conduction_band_bottom_eV": 5.17}}, "r²SCAN": {"moments_and_shares": "within VASP's atomic spheres", "nearest_atoms_of_the_replaced_atom_Å": {"N": [1.21, 1.21]}, "by_charge": {"+4": {"is_settled": false, "nearest_atoms_Å": {"N": [2.83, 2.83, 2.93, 2.93, 3.05, 3.06, 3.2, 3.21, 3.21], "C": [2.84, 2.84, 2.84]}, "guest_off_its_site_Å": 2.12, "the_cell's_moment_μB": 0, "highest_filled_orbital": {"eV": -0.03, "percent_on_the_guest": 0}, "lowest_empty_orbital": {"eV": 2.68, "percent_on_the_guest": 5}}, "+3": {"is_settled": false, "nearest_atoms_Å": {"N": [2.75, 2.86, 2.92, 2.93, 2.97, 2.97, 3.02, 3.14, 3.17], "C": [2.86, 2.86, 2.9]}, "guest_off_its_site_Å": 2.17, "largest_move_of_a_host_atom_Å": 1.4, "the_cell's_moment_μB": 1, "moment_on_the_guest_μB": 0.01, "highest_filled_orbital": {"eV": 1.29, "percent_on_the_guest": 3}, "lowest_empty_orbital": {"eV": 2.79, "percent_on_the_guest": 1}}, "+2": {"is_settled": false, "nearest_atoms_Å": {"N": [2.67, 2.86, 2.87, 2.91, 2.92, 2.97, 3.03, 3.1, 3.27], "C": [2.77, 2.78, 3.09]}, "guest_off_its_site_Å": 2.41, "largest_move_of_a_host_atom_Å": 1.41, "the_cell's_moment_μB": 0, "highest_filled_orbital": {"eV": 1.17, "percent_on_the_guest": 5}, "lowest_empty_orbital": {"eV": 2.87, "percent_on_the_guest": 1}}, "+1": {"is_settled": false, "nearest_atoms_Å": {"N": [2.59, 2.88, 2.98, 2.98, 2.99, 3.04, 3.04, 3.12], "C": [2.89, 2.92, 2.93], "Si": [3.13]}, "guest_off_its_site_Å": 2.1, "largest_move_of_a_host_atom_Å": 1.66, "the_cell's_moment_μB": 1, "moment_on_the_guest_μB": 0.0, "highest_filled_orbital": {"eV": 2.25, "percent_on_the_guest": 1}, "lowest_empty_orbital": {"eV": 3.35, "percent_on_the_guest": 3}}, "-1": {"is_settled": false, "nearest_atoms_Å": {"N": [2.94, 3.07], "C": [2.93, 2.95, 2.99]}, "guest_off_its_site_Å": 1.89, "largest_move_of_a_host_atom_Å": 1.61, "the_cell's_moment_μB": 1, "moment_on_the_guest_μB": 0.0, "highest_filled_orbital": {"eV": 1.35, "percent_on_the_guest": 6}, "lowest_empty_orbital": {"eV": 2.78, "percent_on_the_guest": 3}}, "-2": {"is_settled": false, "nearest_atoms_Å": {"N": [2.29, 2.55]}, "guest_off_its_site_Å": 1.73, "largest_move_of_a_host_atom_Å": 1.68, "the_cell's_moment_μB": 0, "highest_filled_orbital": {"eV": 2.32, "percent_on_the_guest": 10}, "lowest_empty_orbital": {"eV": 4.96, "percent_on_the_guest": 2}}}}, "HSE06": {"moments_and_shares": "Hirshfeld's and Voronoi's, in our DFT code", "nearest_atoms_of_the_replaced_atom_Å": {"N": [1.2, 1.2]}, "by_charge": {"+4": {"is_settled": false, "nearest_atoms_Å": {"C": [2.83, 2.85, 2.85], "N": [2.83, 2.83, 2.92, 2.93, 3.08, 3.08, 3.19, 3.18, 3.23]}, "guest_off_its_site_Å": 2.13, "largest_move_of_a_host_atom_Å": 1.19, "the_cell's_moment_μB": 0, "highest_filled_orbital": {"eV": -0.04, "percent_on_the_guest": 0}, "lowest_empty_orbital": {"eV": 3.96, "percent_on_the_guest": 11}}, "+3": {"is_settled": false, "nearest_atoms_Å": {"N": [2.75, 2.84, 2.9, 2.93, 2.96, 2.97, 3.03, 3.15, 3.18], "C": [2.85, 2.85, 2.9]}, "guest_off_its_site_Å": 2.16, "largest_move_of_a_host_atom_Å": 1.43, "the_cell's_moment_μB": 1, "moment_on_the_guest_μB": 0.07, "highest_filled_orbital": {"eV": 1.38, "percent_on_the_guest": 4}, "lowest_empty_orbital": {"eV": 4.14, "percent_on_the_guest": 10}}, "+2": {"is_settled": false, "nearest_atoms_Å": {"N": [2.71, 2.87, 2.87, 2.88, 2.89, 2.98, 3.06, 3.15, 3.25], "C": [2.74, 2.78, 3.09]}, "guest_off_its_site_Å": 2.38, "largest_move_of_a_host_atom_Å": 1.55, "the_cell's_moment_μB": 0, "highest_filled_orbital": {"eV": 1.35, "percent_on_the_guest": 6}, "lowest_empty_orbital": {"eV": 4.12, "percent_on_the_guest": 6}}, "+1": {"is_settled": false, "nearest_atoms_Å": {"N": [2.67, 2.83, 2.96, 2.96, 3.0, 3.03, 3.19, 3.2], "C": [2.87, 2.93, 2.95], "Si": [3.07]}, "guest_off_its_site_Å": 2.04, "largest_move_of_a_host_atom_Å": 2.05, "the_cell's_moment_μB": 1, "moment_on_the_guest_μB": 0.03, "highest_filled_orbital": {"eV": 2.23, "percent_on_the_guest": 6}, "lowest_empty_orbital": {"eV": 4.43, "percent_on_the_guest": 3}}, "-1": {"is_settled": false, "nearest_atoms_Å": {"N": [2.46, 2.48, 2.92], "C": [2.92, 2.96, 2.98]}, "guest_off_its_site_Å": 1.9, "largest_move_of_a_host_atom_Å": 1.6, "the_cell's_moment_μB": 1, "moment_on_the_guest_μB": 0.04, "highest_filled_orbital": {"eV": 1.28, "percent_on_the_guest": 5}, "lowest_empty_orbital": {"eV": 3.84, "percent_on_the_guest": 4}}, "-2": {"is_settled": false, "nearest_atoms_Å": {"N": [2.27, 2.53]}, "guest_off_its_site_Å": 1.71, "largest_move_of_a_host_atom_Å": 1.68, "the_cell's_moment_μB": 0, "highest_filled_orbital": {"eV": 2.32, "percent_on_the_guest": 8}, "lowest_empty_orbital": {"eV": 5.86, "percent_on_the_guest": 2}}}}, "DD-RSH-CAM": {"moments_and_shares": "Hirshfeld's and Voronoi's, in our DFT code", "nearest_atoms_of_the_replaced_atom_Å": {"N": [1.19, 1.19]}, "by_charge": {"+4": {"is_settled": false, "nearest_atoms_Å": {"N": [2.79, 2.79, 2.93, 2.93, 3.12, 3.12, 3.16, 3.17, 3.29], "C": [2.82, 2.85, 2.85]}, "guest_off_its_site_Å": 2.11, "largest_move_of_a_host_atom_Å": 1.19, "the_cell's_moment_μB": 0, "highest_filled_orbital": {"eV": -0.06, "percent_on_the_guest": 0}, "lowest_empty_orbital": {"eV": 5.7, "percent_on_the_guest": 13}}, "+3": {"is_settled": false, "nearest_atoms_Å": {"N": [2.71, 2.81, 2.85, 2.93, 2.94, 2.96, 3.06, 3.19, 3.19], "C": [2.84, 2.84, 2.88]}, "guest_off_its_site_Å": 2.12, "largest_move_of_a_host_atom_Å": 1.51, "the_cell's_moment_μB": 1, "moment_on_the_guest_μB": 0.06, "highest_filled_orbital": {"percent_on_the_guest": 4}, "lowest_empty_orbital": {"eV": 6.06, "percent_on_the_guest": 12}}, "+2": {"is_settled": false, "nearest_atoms_Å": {"N": [2.7, 2.84, 2.85, 2.86, 2.87, 3.01, 3.03, 3.26, 3.27], "C": [2.73, 2.75, 3.15]}, "guest_off_its_site_Å": 2.3, "largest_move_of_a_host_atom_Å": 1.71, "the_cell's_moment_μB": 0, "highest_filled_orbital": {"eV": 1.48, "percent_on_the_guest": 6}, "lowest_empty_orbital": {"eV": 5.71, "percent_on_the_guest": 9}}, "+1": {"is_settled": false, "nearest_atoms_Å": {"N": [2.67, 2.82, 2.94, 2.95, 2.99, 3.01, 3.24, 3.27], "C": [2.85, 2.96, 2.96], "Si": [3.07]}, "guest_off_its_site_Å": 2.01, "largest_move_of_a_host_atom_Å": 2.2, "the_cell's_moment_μB": 1, "moment_on_the_guest_μB": 0.03, "highest_filled_orbital": {"eV": 2.44, "percent_on_the_guest": 8}, "lowest_empty_orbital": {"eV": 6.27, "percent_on_the_guest": 3}}, "-1": {"is_settled": false, "nearest_atoms_Å": {"N": [2.45, 2.45, 2.9], "C": [2.91, 2.95, 2.97]}, "guest_off_its_site_Å": 1.9, "largest_move_of_a_host_atom_Å": 1.59, "the_cell's_moment_μB": 1, "moment_on_the_guest_μB": 0.04, "highest_filled_orbital": {"eV": 1.36, "percent_on_the_guest": 6}, "lowest_empty_orbital": {"eV": 5.85, "percent_on_the_guest": 5}}, "-2": {"is_settled": false, "nearest_atoms_Å": {"N": [2.26, 2.52]}, "guest_off_its_site_Å": 1.72, "largest_move_of_a_host_atom_Å": 1.65, "the_cell's_moment_μB": 0, "highest_filled_orbital": {"eV": 2.46, "percent_on_the_guest": 8}, "lowest_empty_orbital": {"eV": 7.51, "percent_on_the_guest": 2}}}}}, "structure": {"host": {"relaxed_in": "r²SCAN", "relaxed_by": "our DFT code", "cell": {"a": 5.467, "b": 13.926, "c": 4.85}, "sites": [["Si", "8b", 0.097, 0.2023, 0], ["C", "4a", 0, 0, 0.0491], ["N", "8b", 0.0282, 0.0856, 0.0553], ["N", "8b", 0.1257, 0.228, 0.6543]], "starting_structure": "a calculated one from the Materials Project"}, "defect_in_r²SCAN": {"supercell_vectors_Å": [[10.935, 0.0, 0.0], [5.467, -6.963, -7.274], [5.467, 6.963, -7.274]], "the_16_nearest_atoms_from_the_guest_by_charge_Å": {"+4, not settled": [["N", 2.56, 1.18, -0.27], ["N", -2.55, -1.2, -0.25], ["C", 0.01, 0.0, -2.84], ["C", -2.82, -0.01, -0.31], ["C", 2.82, 0.0, -0.31], ["N", 0.18, 1.19, -2.67], ["N", -0.16, -1.19, -2.67], ["N", -2.8, 1.19, -0.26], ["N", 2.8, -1.21, -0.26], ["N", 0.68, 3.13, 0.19], ["N", -0.67, -3.13, 0.19], ["N", 0.09, 0.53, 3.17], ["N", 0.03, -0.59, 3.16], ["Si", 2.27, 2.84, -0.56], ["Si", -2.26, -2.85, -0.56], ["Si", 0.67, 3.37, 1.85]], "+3, not settled": [["N", -0.05, 0.12, 2.75], ["N", -2.6, -1.16, -0.21], ["C", -0.03, 0.02, -2.86], ["C", 2.85, 0.05, -0.29], ["C", -2.89, 0.01, -0.27], ["N", 2.63, 1.24, -0.24], ["N", -0.18, -1.17, -2.68], ["N", 0.2, 1.26, 2.68], ["N", 0.13, 1.21, -2.71], ["N", 2.78, -1.16, -0.24], ["N", 0.62, 3.06, 0.25], ["N", -2.92, 1.22, -0.23], ["N", -0.72, -3.14, 0.23], ["Si", 0.52, 2.93, 1.97], ["Si", 2.2, 2.88, -0.5], ["Si", -2.3, -2.82, -0.51]], "+2, not settled": [["N", -2.47, -1.0, -0.14], ["C", 0.35, 0.01, 2.75], ["C", 0.38, 0.02, -2.75], ["N", 0.26, 1.22, -2.58], ["N", 0.46, -1.17, -2.58], ["N", 0.2, 1.2, 2.64], ["N", 0.45, -1.19, 2.62], ["N", 2.76, -1.1, 0.03], ["N", -3.03, 0.04, -0.03], ["C", 3.09, 0.07, 0.01], ["N", -0.31, 3.04, 0.54], ["N", 0.98, -3.07, 0.54], ["Si", -1.88, 2.69, -0.22], ["N", 3.22, 1.26, 0.05], ["Si", -0.19, 2.84, 2.27], ["Si", 0.86, -2.84, 2.26]], "+1, not settled": [["N", -0.12, 1.36, 2.2], ["N", -2.66, -1.04, -0.37], ["C", 2.86, 0.17, -0.36], ["C", -2.89, 0.15, -0.39], ["C", -0.02, 0.14, -2.93], ["N", -0.18, -1.05, -2.79], ["N", 2.64, 1.35, -0.34], ["N", -0.21, 0.4, 2.96], ["N", -0.71, -2.95, 0.14], ["N", 2.84, -1.04, -0.29], ["N", 0.15, 1.33, -2.81], ["Si", -0.53, -2.45, 1.88], ["N", -2.91, 1.35, -0.34], ["N", 0.63, 3.18, 0.17], ["Si", 0.49, 2.98, 1.9], ["Si", -2.25, -2.7, -0.59]], "-1, not settled": [["N", -1.45, -1.61, -1.22], ["N", 0.67, 1.34, -1.98], ["C", -2.8, 0.16, 0.86], ["N", -2.55, -1.0, 1.07], ["C", 2.89, 0.26, 0.52], ["C", 0.0, 0.17, 2.98], ["N", 2.86, -0.96, 0.57], ["N", -0.06, 1.37, 2.82], ["N", 2.75, 1.45, 0.5], ["N", 0.04, -1.03, 3.02], ["N", -2.89, 1.37, 0.64], ["N", -0.61, -3.02, 1.07], ["Si", -2.08, -2.6, 0.08], ["N", 0.74, 3.32, 1.03], ["Si", -0.81, -2.96, -2.0], ["Si", 0.68, 3.0, -2.17]], "-2, not settled": [["N", 0.57, 1.19, -1.87], ["N", -1.5, -1.75, -1.08], ["C", -2.78, 0.07, 1.02], ["C", 2.9, 0.18, 0.68], ["N", -2.55, -1.09, 1.24], ["C", 0.01, 0.08, 3.09], ["N", 2.88, -1.04, 0.73], ["N", 2.78, 1.38, 0.67], ["N", -0.05, 1.28, 2.95], ["N", -2.89, 1.28, 0.81], ["N", 0.06, -1.12, 3.17], ["Si", -2.07, -2.69, 0.26], ["N", -0.61, -3.13, 1.23], ["Si", 0.67, 2.78, -2.02], ["N", 0.75, 3.25, 1.18], ["Si", -0.83, -3.09, -1.84]]}}}, "notes": {"on all the methods": ["Charges from +4 to −2 were calculated, in a supercell of 84 atoms whose images lie 10.9 Å apart. There, at one mean-value k-point, away from Γ, VASP relaxed 31 defect structures with PBEsol, and then, with r²SCAN, the best at each charge that the defect held. A relaxation stops, often at its first step in the second functional, once it is predicted to gain under 4 meV more in the first or 8 meV in the second (16 after its first step), and that gain is counted. One that runs out of steps may have up to 50 meV left. The size correction (after Kumagai and Oba) uses a static permittivity of 5.0 to 8.9 by axis.", "At a charge of 0 and −2 at least one starting structure didn't settle, or moved atoms too far out for this cell, and is left out.", "At a charge of +1, +2 and +3 it has moved so far that it is really an interstitial beside a vacancy.", "This Ba has no valence electron left to give once the defect's charge is −2, so at +2 the further holes are on the host's atoms.", "Only the nearest neighbours are listed, so longer bonds may be left out.", "Every value leaves out spin–orbit coupling, which in r²SCAN hardly changes the host's gap.", "The host was relaxed with its symmetry kept. On a coarser k-mesh that both codes took, VASP's gap with the supercell's PAW files differs from our DFT code's in HSE06 by +0.001 eV (+0.0%), and in DD-RSH-CAM by +0.026 eV (+0.4%).", "DD-RSH-CAM's share of exact exchange comes from the electronic permittivity in r²SCAN, and wasn't made self-consistent. Fitted to the screening in the random-phase approximation on r²SCAN's bands, its inverse range is 1.31 Å⁻¹.", "The search can miss a lower structure. In the quickest 59 settled defects of a random sample, twelve further random starting structures at each charge that they held lowered the least energy at some Fermi level by over 0.1 eV in 8, in r²SCAN's first supercell, and by up to 1.3 eV (26% of that gap). This record's search had no such random structures.", "To scale any error here, 0.1 eV is 1.7% of this crystal's gap in HSE06. The tests and other runs of ours that the methods' notes cite mostly used earlier builds of the programs."], "on r²SCAN": ["The band edges are HSE06's, by our DFT code, 5.8 eV apart, with the top placed by VASP. Aligned by the mean electrostatic potential, HSE06's valence-band top lies 0.61 eV below r²SCAN's, and its conduction-band bottom 0.23 eV above r²SCAN's, whose gap is 4.94 eV with the supercell's settings. Unless it is said below, a deep level stays put while those edges move, so its depth changes by that edge's shift.", "The defect's levels aren't settled, since at a charge of −2 a rearrangement reached the far half of the cell. Started from the same rearrangement, the perfect supercell gains nothing that matters in PBEsol, so the rearrangement is the defect's own, and reaches too far for this cell.", "The study goes on without counting those runs of the defect, so none of the numbers below is settled. It takes more than one electron at once (negative U), and there the charge 0 lies 0.52 eV higher. (−1/−2) lies 3.81 eV above the valence-band top and 1.96 eV below the conduction-band bottom.", "At a charge of −2, it has 2 N at 2.29 to 2.55 Å, where C had 2 N at 1.20 Å, and lies 1.7 Å off the site, and one N atom has moved 1.7 Å away from the defect's site. At a charge of +2, it has 8 N at 2.67 to 3.10 Å and 3 C at 2.77 to 3.09 Å, where C had 2 N at 1.20 Å, and lies 2.4 Å off the site, and one N atom has moved 1.4 Å off its site, and two N have formed a bond of 1.19 Å. At a charge of +3, with one unpaired electron and 85% of the atoms' spin on two N, it has 10 N at 2.75 to 3.23 Å and 3 C at 2.86 to 2.90 Å, where C had 2 N at 1.20 Å, and lies 2.2 Å off the site, and one N atom has moved 1.4 Å off its site, and two N have formed a bond of 1.18 Å.", "Formation energy, not settled: 5.73 eV with the Fermi level in mid-gap (−1.30 eV at the valence-band top and 1.07 eV at the conduction-band bottom), with chemical potentials, counted from the elements at 0 K, of −3.73 eV for Ba and 0.00 eV for C, in equilibrium with elemental C and solid BaCN₂ from our own calculations. By these energies the crystal can't form from N₂ at 1000 K and 1 bar (−1.03 eV for N), so, of the growths that its competing phases allow, the one that needs the least of that gas is taken, whether or not it is the best. Where the energy is below zero, the defect would form until it had moved the Fermi level. These energies put the crystal 82 meV per atom above its competing phases of other formulas, so it is taken as level with them, which narrows the chemical potentials' range or fixes them.", "Its luminescence isn't settled, since its levels aren't, so these numbers are only for information. Of that relaxation, 0.24 eV is the correction for the cell's size, mostly for the ions' polarisation beyond it. The motion and its forces are only those within the cell. An atom moves by 1.5 Å or more, even to the nearest copy of the final structure. By the forces that set off that motion, the phonons' mean energy is 78 meV, and so the Huang–Rhys factor is 16. That makes the band 0.73 eV wide at half its height in the cold, and 0.77 eV at 300 K. The two states' parabolas cross 1.2 eV up, which is the classical barrier to capture without light. Any error in HSE06's gap passes into these energies.", "These further numbers aren't settled. Another state at a charge of −2 isn't counted, since a rearrangement reached the far half of the cell. If it is counted, then by r²SCAN's own states, at +4, +3, +2, +1, 0, −1 and −2, (−1/−2) lies 2.54 eV below the conduction-band bottom.", "The chemical potentials rest on energies at 0 K in r²SCAN, by our DFT code, of the elements, the host and any competing phases, each relaxed within its symmetry and searched for lower magnetic states in small cells. Those phases were picked from lists of known and predicted crystals by earlier calculations and learned potentials' estimates, so one may have been missed. Unmeasured cells that seem to be only the host with a little of the guest weren't counted.", "The formation energy depends only on the difference between the two chemical potentials, and other pairs may give the same."], "on HSE06": ["The defect's levels aren't settled, since at a charge of −2 a rearrangement reached the far half of the cell. Started from the same rearrangement, the perfect supercell gains nothing that matters in PBEsol, so the rearrangement is the defect's own, and reaches too far for this cell. The study goes on without counting those runs of the defect, so none of the numbers below is settled.", "Our DFT code then relaxed the perfect cell and twelve of the defect's structures in HSE06, on the same lattice. The perfect cell's atoms moved by up to 0.01 Å, which gained 0.07 eV, and the defect's structures were given the same moves beforehand. The valence-band top and the gap of 5.78 eV are HSE06's by our DFT code for the crystal's own cell, whose atoms were relaxed likewise, but on a k-mesh and with its symmetry kept. That widened the gap by 0.01 eV.", "At each structure's end our DFT code searched for a lower electronic state, with the net spin free. The atoms were held in that search, so it can miss a state that is lower only once they have moved. At a charge of +2 the state that counts is that search's, with opposed moments and no net spin, and lies 0.13 eV below the state with no net spin from which the search began, which is part of its gain on relaxing.", "At a charge of +2 the defect was also relaxed from the structure and spin that it has in DD-RSH-CAM, which gave no clearly lower state that it holds tightly. At a charge of +1 the defect was also relaxed from the structure and spin that it has in DD-RSH-CAM, which gave no clearly lower state that it holds tightly. At a charge of −1 the defect was also relaxed from the structure and spin that it has in DD-RSH-CAM, which gave no clearly lower state that it holds tightly.", "It takes more than one electron at once (negative U), and there the charge 0 lies 0.50 eV higher. (−1/−2) lies 3.79 eV above the valence-band top and 1.99 eV below the conduction-band bottom.", "At a charge of −2, it has 2 N at 2.27 to 2.53 Å, where C had 2 N at 1.20 Å, and lies 1.7 Å off the site, and one N atom has moved 1.7 Å away from the defect's site. At a charge of −1, with one unpaired electron and 79% of the atoms' spin on one N, it has 3 N at 2.46 to 2.92 Å and 3 C at 2.92 to 2.98 Å, where C had 2 N at 1.20 Å, and lies 1.9 Å off the site, and one N atom has moved 1.6 Å away from the defect's site. At a charge of +1, with one unpaired electron and 58% of the atoms' spin on one N, it has 8 N at 2.67 to 3.20 Å, 3 C at 2.87 to 2.95 Å and 1 Si at 3.07 Å, where C had 2 N at 1.20 Å and 1 Si at 2.87 Å, and lies 2.0 Å off the site, and one N atom has moved 2.0 Å off its site, and two N have formed a bond of 1.18 Å. At a charge of +2, it has 9 N at 2.71 to 3.25 Å and 3 C at 2.74 to 3.09 Å, where C had 2 N at 1.20 Å, and lies 2.4 Å off the site, and one N atom has moved 1.5 Å off its site, and two N have formed a bond of 1.17 Å. At a charge of +3, with one unpaired electron and 76% of the atoms' spin on two N, it has 10 N at 2.75 to 3.24 Å and 3 C at 2.85 to 2.90 Å, where C had 2 N at 1.20 Å, and lies 2.2 Å off the site, and one N atom has moved 1.4 Å off its site, and two N have formed a bond of 1.16 Å.", "The defect's own relaxation in HSE06 gained 0.05 eV at +4, 0.02 eV at +3, 0.15 eV at +2, 0.16 eV at +1, 0.03 eV at 0, 0.03 eV at −1 and 0.03 eV at −2.", "Its luminescence isn't settled, since its levels aren't, so these numbers are only for information. Of that relaxation, 0.20 eV is the correction for the cell's size, mostly for the ions' polarisation beyond it. The motion and its forces are only those within the cell. An atom moves by 1.5 Å or more, even to the nearest copy of the final structure. By the forces that set off that motion, the phonons' mean energy is 71 meV, and so the Huang–Rhys factor is 17. That makes the band 0.70 eV wide at half its height in the cold, and 0.74 eV at 300 K. The two states' parabolas cross 1.2 eV up, which is the classical barrier to capture without light. Any error in HSE06's gap passes into these energies.", "These further numbers aren't settled. Another state at a charge of −2 isn't counted, since a rearrangement reached the far half of the cell before the hybrid's own relaxation. If it is counted, then by HSE06's own states, at +4, +3, +2, +1, 0, −1 and −2, (−1/−2) lies 2.66 eV below the conduction-band bottom."], "on DD-RSH-CAM": ["The defect's levels aren't settled, since at a charge of −2 a rearrangement reached the far half of the cell. Started from the same rearrangement, the perfect supercell gains nothing that matters in PBEsol, so the rearrangement is the defect's own, and reaches too far for this cell. The study goes on without counting those runs of the defect, so none of the numbers below is settled.", "Our DFT code then relaxed the perfect cell and twelve of the defect's structures in DD-RSH-CAM, on the same lattice. The perfect cell's atoms moved by up to 0.05 Å, which gained 0.36 eV, and the defect's structures were given the same moves beforehand. The valence-band top and the gap of 7.46 eV are DD-RSH-CAM's by our DFT code for the crystal's own cell, whose atoms were relaxed likewise, but on a k-mesh and with its symmetry kept. That widened the gap by 0.04 eV. DD-RSH-CAM's share of exact exchange falls from 100% at short range to 30% at long range, which is the inverse of the crystal's electronic permittivity, and is half way between at 0.4 Å.", "At each structure's end our DFT code searched for a lower electronic state, with the net spin free. The atoms were held in that search, so it can miss a state that is lower only once they have moved. At a charge of +2 the state that counts is that search's, with opposed moments and no net spin, and lies 0.51 eV below the state with no net spin from which the search began, which is part of its gain on relaxing.", "At a charge of +2 the defect was also relaxed from the structure and spin that it has in HSE06, which gave no clearly lower state that it holds tightly. At a charge of +1 the defect was also relaxed from the structure and spin that it has in HSE06, which gave no clearly lower state that it holds tightly. At a charge of −1 the defect was also relaxed from the structure and spin that it has in HSE06, which gave no clearly lower state that it holds tightly.", "It takes more than one electron at once (negative U), and there the charge 0 lies 0.48 eV higher. (−1/−2) lies 5.02 eV above the valence-band top and 2.44 eV below the conduction-band bottom.", "At a charge of −2, it has 2 N at 2.26 to 2.52 Å, where C had 2 N at 1.19 Å, and lies 1.7 Å off the site, and one N atom has moved 1.6 Å away from the defect's site. At a charge of −1, with one unpaired electron and 80% of the atoms' spin on one N, it has 3 N at 2.45 to 2.90 Å and 3 C at 2.91 to 2.97 Å, where C had 2 N at 1.19 Å, and lies 1.9 Å off the site, and one N atom has moved 1.6 Å away from the defect's site. At a charge of +1, with one unpaired electron and 63% of the atoms' spin on one N, it has 7 N at 2.67 to 3.24 Å, 3 C at 2.85 to 2.96 Å and 1 Si at 3.07 Å, where C had 2 N at 1.19 Å and 1 Si at 2.87 Å (of which 1 N is now 3.27 Å away), and lies 2.0 Å off the site, and one N atom has moved 2.2 Å off its site, and two N have formed a bond of 1.16 Å. At a charge of +2, it has 9 N at 2.70 to 3.27 Å and 3 C at 2.73 to 3.15 Å, where C had 2 N at 1.19 Å, and lies 2.3 Å off the site, and one N atom has moved 1.7 Å off its site, and two N have formed a bond of 1.16 Å. At a charge of +3, with one unpaired electron and 79% of the atoms' spin on two N, it has 9 N at 2.71 to 3.19 Å and 3 C at 2.84 to 2.88 Å, where C had 2 N at 1.19 Å, and lies 2.1 Å off the site, and one N atom has moved 1.5 Å off its site, and two N have formed a bond of 1.15 Å.", "The defect's own relaxation in DD-RSH-CAM gained 0.13 eV at +4, 0.12 eV at +3, 0.64 eV at +2, 0.48 eV at +1, 0.12 eV at 0, 0.29 eV at −1 and 0.30 eV at −2.", "Its luminescence isn't settled, since its levels aren't, so these numbers are only for information. Of that relaxation, 0.37 eV is the correction for the cell's size, mostly for the ions' polarisation beyond it. The motion and its forces are only those within the cell. An atom moves by 1.5 Å or more, even to the nearest copy of the final structure. By the forces that set off that motion, the phonons' mean energy is 38 meV, and so the Huang–Rhys factor is 91. That makes the band 0.86 eV wide at half its height in the cold, and 1.08 eV at 300 K. The two states' parabolas cross 0.01 eV up, which is the classical barrier to capture without light. Any error in DD-RSH-CAM's gap passes into these energies. That isn't among the levels above, since the state at a charge of 0 misses being stable by 0.48 eV where it comes nearest. In that state, with two unpaired electrons and 82% of the atoms' spin on two N, it has 6 N at 2.54 to 2.95 Å and 2 C at 2.78 Å, where C had 2 N at 1.19 Å, and lies 2.0 Å off the site, and one N atom has moved 2.3 Å off its site, and two N have formed a bond of 1.26 Å.", "These further numbers aren't settled. Another state at a charge of −2 isn't counted, since a rearrangement reached the far half of the cell before the hybrid's own relaxation. If it is counted, then by DD-RSH-CAM's own states, at +4, +3, +2, +1, 0, −1 and −2, (−1/−2) lies 3.19 eV below the conduction-band bottom."]}, "run_times": ["HSE06 single point, with a search for lower states, in our DFT code, 2 runs (84 atoms): 262 to 1,078 s each on 8 vCPUs (AMD EPYC, Intel Xeon).", "HSE06 relaxation, with a search for lower states, in our DFT code, 15 runs (84 atoms): 236 to 3,756 s each on 8 vCPUs (AMD EPYC, Intel Xeon).", "HSE06 band edges of the host in our DFT code (14 atoms): 15 s on 16 vCPUs (AMD EPYC).", "HSE06 relaxation of the host's own cell in our DFT code (14 atoms): 46 s on 8 vCPUs (Intel Xeon).", "HSE06 band edges of the host in our DFT code (14 atoms): 40 s on 8 vCPUs (AMD EPYC).", "DD-RSH-CAM single point, with a search for lower states, in our DFT code, 2 runs (84 atoms): 283 to 1,426 s each on 8 vCPUs (AMD EPYC, Intel Xeon).", "DD-RSH-CAM relaxation, with a search for lower states, in our DFT code, 15 runs (84 atoms): 471 to 6,300 s each on 8 vCPUs (AMD EPYC, Intel Xeon).", "DD-RSH-CAM band edges of the host in our DFT code (14 atoms): 22 s on 16 vCPUs (AMD EPYC).", "DD-RSH-CAM relaxation of the host's own cell in our DFT code (14 atoms): 86 s on 8 vCPUs (AMD EPYC).", "DD-RSH-CAM band edges of the host in our DFT code (14 atoms): 120 s on 8 vCPUs (Intel Xeon)."]}